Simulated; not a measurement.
{"formula": "ScPO4", "space_group": "I4_1/amd", "property": "the optical frequencies, with the atoms that move in each", "method": {"name": "lattice dynamics at Γ, starting from the crystal as relaxed in r²SCANh", "program": "our DFT code", "run_in": "r²SCANh", "as_run": ["Our DFT code calculated the vibrations at Γ by perturbation theory in r²SCANh, for the relaxed crystal. The force constants come from a coarser k-mesh than usual, and are corrected by the change that r²SCAN shows between the two."], "in_general": "The harmonic frequencies at the zone centre of the primitive cell are calculated in the ground state's own method and magnetic order, for a metal or an insulator. They leave out the longitudinal shift, anharmonicity and the rest of the zone, so they can't show that a crystal is stable. Against 15 or more crystals' measurements, r²SCAN's and HSE06's highest frequency was typically 2 or 3% off, more if soft. Our DFT code gives the force constants, or VASP the forces on displaced atoms, from which our own scripts take them. The scripts impose the crystal's symmetry and the acoustic sum rule, and find the modes."}, "notes": ["Our DFT code calculated the vibrations at Γ by perturbation theory in r²SCANh, for the relaxed crystal. The force constants come from a coarser k-mesh than usual, and are corrected by the change that r²SCAN shows between the two."], "structure": {"origin_choice": 2, "cell": {"a": 6.576, "c": 5.781}, "sites": [["Sc", "4a", 0, 0.75, 0.125], ["P", "4b", 0, 0.25, 0.375], ["O", "16h", 0, 0.0699, 0.2067]], "relaxed_in": "r²SCANh", "starting_structure": "a measured one from the Crystallography Open Database"}, "values": {"lowest_optical_vibration_at_Γ_in_cm⁻¹": 128, "highest_vibration_at_Γ_without_the_longitudinal_shift_in_cm⁻¹": 1099}, "notes_on_the_results": {"notes": ["Optical vibrations at Γ in cm⁻¹, each with the element that has the largest share of its kinetic energy: 128 (100% O), 187 (×2, 88% O), 234 (×2, 50% Sc), 244 (87% Sc), 266 (100% O), 277 (×2, 65% Sc), 327 (100% O), 329 (60% Sc), 331 (×2, 45% O), 349 (63% O), 357 (×2, 97% O), 438 (100% O), 479 (100% O), 509 (×2, 70% O), 571 (100% O), 596 (×2, 76% O), 652 (59% O), 674 (69% O), 1005 (×2, 59% O), 1015 (100% O), 1037 (100% O), 1053 (×2, 60% O), 1091 (56% O), 1099 (62% O). In a polar crystal these are the transverse frequencies.", "Each element's frequency in cm⁻¹, if one of its atoms moved in every primitive cell, all in step, with the other atoms held, as a root mean square over sites and directions: Sc 282, P 746 and O 615. The root mean square of all the frequencies at Γ, with the three acoustic ones as zero, is 598 cm⁻¹."]}, "run_times": {"this_calculation": ["Our DFT code, r²SCANh DFPT Γ-point phonons with their ground state (12 atoms, 4×4×4 k-mesh): 5.3 min on 16 vCPUs (Intel Xeon).", "Our DFT code, r²SCAN DFPT Γ-point phonons with their ground state, 2 runs (12 atoms): 13 s (4×4×4 k-mesh) and 24 s (72 k-points) on 16 vCPUs (Intel Xeon).", "Together these used 95 vCPU-minutes."]}}